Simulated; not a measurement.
{"material": "amorphous Zr₄₃Mg₄₀Ta₁₇", "family": "amorphous metals", "design": {"base": "Zr", "second": "Ta", "second_percent": 17, "third": "Mg", "third_percent": 40, "fourth": null, "fourth_percent": 0}, "nominal_atomic_percent": {"Mg": 40.0, "Ta": 17.0, "Zr": 43.0}, "method": "One cell of this glass, which learned potentials quenched from the melt and DFT then relaxed. One cell's values scatter about the glass's. So fast a quench leaves more disorder than a real glass has, and the composition may really crystallise or unmix. VASP then calculated the cells in r²SCAN at one k-point, without spin. A cell counts as relaxed if no force is over 0.15 eV/Å. For the moduli, our DFT code relaxed the atoms of this cell further, to a tolerance of 0.01 eV/Å, in r²SCAN at one k-point, at VASP's volume and with spin treated as in VASP. No atom moved by more than 0.04 Å. Our DFT code then relaxed the atoms again under each of six strains, at ±1%. A cell gives no moduli if an atom then moves by over 0.15 Å. One k-point is coarse for a metal, so a finer mesh could move the moduli either way. The moduli are Voigt's averages, an upper bound. Neighbours are counted within the mean of their solid-angle shells, and their means are over the atoms. The mean bond length averages each kind of bond's median. The formation energy is from the elements' crystals and molecules, whose runs had their own cutoff and k-meshes, with no correction.", "check_against_measurements": {"summary": "Against measurements on amorphous metals, this method's mean error, and its root-mean-square error in a change, were: density 3% high and 9% (31 cases); Young's modulus 9% low and 17% (58 cases, and 2 with no value). Over amorphous materials of all sorts, they were 1% high and 2% for 50 bond lengths, and 1% high and 13% for 53 coordination numbers. No formation energy or thermal conductivity was compared. Magnetisations were compared almost only for alloys rich in Fe, Co and Ni. The spins start parallel, so a dilute alloy can keep a moment here and really be no ferromagnet, as Co₄₅Y₅₅ did, with 0.12 T. Moduli for which DFT relaxed the atoms under strain, as here, weren't compared with measurements. In those that were, a learned potential proposed how the atoms shift, which relaxes them less fully, and so gives stiffer values. So this record's method is probably further below measured moduli, on average, than that comparison shows.", "properties": {"density": {"bar": "missed, with an error in a change of 9%, against a bar of 5.5% and 80% for predicting no change", "least_change_taken_as_resolved": "10%"}, "Young's modulus": {"bar": "unchecked", "least_change_taken_as_resolved": "22%"}}}, "caution": "Some of these results are doubtful; see the notes after them.", "atoms_in_the_cell": {"Mg": 41, "Ta": 18, "Zr": 44}, "density_g_per_cm3": 6.079, "youngs_modulus_gpa": 63.996, "mean_coordination": 12.136, "mean_bond_length_angstrom": 3.133, "formation_energy_ev_per_atom": 0.188, "bulk_modulus_gpa": 70.854, "shear_modulus_gpa": 23.712, "failures": [], "structure_from_the_learned_potential": {"cubic_cell_side_angstrom": 13.175, "positions_angstrom": {"Mg": [[6.39, 5.227, 6.659], [10.92, 1.144, 1.185], [12.711, 7.917, 3.729], [7.231, 4.37, 2.44], [6.784, 7.666, 8.397], [5.956, 12.941, 12.337], [4.047, 5.799, 8.475], [12.167, 8.772, 6.859], [12.449, 3.749, 12.713], [3.23, 0.533, 12.402], [12.875, 8.283, 0.4], [9.692, 8.876, 1.337], [7.497, 12.458, 5.048], [9.245, 6.851, 6.777], [5.746, 2.924, 4.763], [11.523, 5.712, 5.227], [7.713, 10.055, 3.172], [11.907, 10.34, 2.198], [0.528, 0.759, 13.147], [10.156, 9.224, 4.647], [11.941, 6.166, 8.149], [7.45, 7.278, 4.466], [1.169, 6.582, 6.077], [10.044, 6.33, 12.977], [7.494, 9.732, 6.284], [0.645, 4.026, 4.781], [12.526, 6.565, 11.143], [7.124, 2.388, 7.348], [3.942, 10.915, 11.696], [9.416, 6.505, 10.04], [1.624, 6.09, 0.126], [7.732, 12.588, 8.149], [1.606, 1.984, 10.322], [3.865, 6.406, 11.307], [7.352, 7.116, 1.37], [9.925, 6.396, 2.967], [1.669, 4.82, 10.438], [9.483, 9.253, 8.575], [9.906, 3.797, 1.347], [1.935, 9.453, 6.266], [2.217, 3.258, 0.126]], "Ta": [[12.797, 10.976, 4.867], [11.191, 2.764, 3.91], [3.471, 4.778, 5.732], [4.963, 10.757, 4.529], [5.114, 5.718, 3.825], [4.788, 0.346, 3.734], [7.972, 1.708, 0.147], [11.494, 3.242, 6.848], [2.378, 10.666, 9.045], [6.766, 4.822, 9.724], [12.504, 0.987, 8.418], [1.736, 8.752, 11.288], [9.774, 1.552, 8.961], [9.201, 4.182, 8.168], [0.285, 2.456, 2.373], [2.561, 1.056, 2.232], [0.166, 11.48, 7.592], [2.176, 0.3, 7.841]], "Zr": [[11.759, 11.314, 12.539], [9.344, 9.644, 11.646], [11.467, 1.096, 11.243], [2.731, 1.914, 5.294], [9.174, 11.856, 0.88], [8.892, 4.146, 5.101], [10.756, 11.87, 9.587], [4.94, 0.22, 6.542], [6.741, 12.612, 1.994], [1.204, 3.508, 7.657], [6.659, 9.999, 0.134], [10.659, 11.615, 6.653], [2.502, 6.681, 3.273], [11.892, 3.63, 9.637], [12.468, 9.452, 9.999], [4.133, 2.731, 8.274], [0.732, 12.281, 10.456], [1.965, 9.741, 3.159], [3.362, 8.62, 0.362], [4.572, 12.973, 9.545], [1.373, 10.937, 0.113], [4.435, 7.77, 5.755], [3.101, 3.789, 2.932], [4.548, 3.396, 11.339], [6.912, 2.0, 10.346], [3.885, 11.614, 1.756], [1.516, 7.656, 8.868], [6.85, 10.447, 10.129], [4.791, 10.582, 7.396], [2.431, 12.117, 5.041], [4.344, 8.784, 9.726], [12.89, 0.752, 5.547], [9.432, 3.459, 11.231], [5.257, 2.207, 1.225], [4.666, 5.654, 0.939], [10.387, 12.512, 3.788], [8.681, 12.945, 11.289], [4.979, 8.521, 2.755], [0.251, 12.708, 2.698], [6.742, 7.494, 11.506], [12.705, 5.088, 2.259], [8.335, 1.668, 3.129], [7.135, 4.481, 12.582], [9.661, 1.318, 6.012]]}}, "structure_relaxed_by_dft": {"cubic_cell_side_angstrom": 13.12, "positions_angstrom": {"Mg": [[6.38, 5.155, 6.723], [10.834, 1.228, 1.163], [12.542, 7.889, 3.798], [7.106, 4.566, 2.55], [6.926, 7.553, 8.392], [5.843, 13.035, 12.261], [4.106, 5.59, 8.68], [12.127, 8.726, 6.796], [12.349, 3.769, 12.711], [3.169, 0.516, 12.383], [12.664, 8.379, 0.137], [9.222, 8.686, 1.328], [7.59, 12.499, 4.953], [9.287, 6.872, 6.656], [5.694, 2.97, 4.79], [11.435, 5.632, 5.201], [7.471, 10.064, 3.151], [11.549, 10.076, 2.141], [0.466, 0.848, 12.988], [9.971, 9.287, 4.623], [11.969, 6.144, 8.107], [7.235, 7.361, 4.6], [1.047, 6.406, 6.019], [9.976, 6.354, 12.893], [7.475, 9.892, 6.373], [0.612, 3.904, 4.809], [12.515, 6.475, 11.035], [7.148, 2.369, 7.316], [4.104, 10.831, 11.602], [9.581, 6.59, 9.911], [1.573, 6.222, 0.175], [7.807, 12.604, 8.112], [1.642, 2.02, 10.26], [4.25, 6.229, 11.464], [6.697, 7.283, 1.506], [9.726, 6.401, 3.053], [1.818, 4.932, 10.509], [9.566, 9.241, 8.505], [9.793, 3.872, 1.326], [1.915, 9.216, 5.713], [2.198, 3.274, 0.169]], "Ta": [[12.709, 10.878, 4.702], [11.114, 2.805, 3.891], [3.43, 4.652, 5.924], [5.041, 11.077, 4.52], [4.895, 5.756, 3.977], [4.716, 0.479, 3.628], [7.978, 1.652, 0.086], [11.602, 3.227, 6.813], [2.38, 10.469, 9.076], [6.839, 4.751, 9.785], [12.513, 0.956, 8.264], [1.927, 8.565, 11.204], [9.843, 1.62, 8.9], [9.261, 4.213, 8.079], [0.195, 2.395, 2.409], [2.378, 0.909, 2.368], [0.311, 11.378, 7.358], [2.249, 0.107, 7.841]], "Zr": [[11.746, 11.353, 12.403], [9.474, 9.606, 11.648], [11.228, 1.103, 11.223], [2.762, 1.89, 5.475], [9.322, 11.755, 1.0], [8.785, 4.136, 5.081], [10.741, 11.859, 9.512], [5.029, 0.099, 6.523], [6.783, 12.719, 1.912], [1.291, 3.66, 7.689], [6.743, 10.16, 0.02], [10.696, 11.64, 6.593], [2.314, 6.65, 3.236], [11.97, 3.595, 9.617], [12.562, 9.393, 9.946], [4.151, 2.585, 8.28], [0.733, 12.294, 10.307], [1.588, 9.739, 2.64], [3.671, 8.567, 0.337], [4.58, 12.833, 9.502], [1.548, 10.952, 12.938], [4.29, 7.468, 6.291], [2.97, 3.692, 3.006], [4.6, 3.203, 11.281], [7.067, 1.923, 10.274], [3.959, 11.531, 1.684], [1.72, 7.663, 8.587], [6.933, 10.37, 9.953], [4.609, 10.426, 7.316], [2.348, 12.015, 4.861], [4.521, 8.604, 9.775], [12.865, 0.739, 5.301], [9.419, 3.671, 11.15], [5.235, 2.28, 1.211], [4.417, 5.408, 1.124], [10.352, 12.558, 3.728], [8.603, 12.583, 11.402], [4.499, 8.647, 3.304], [0.039, 12.451, 2.406], [7.056, 7.442, 11.536], [12.623, 5.133, 2.318], [8.248, 1.811, 3.045], [7.04, 4.371, 12.656], [9.707, 1.36, 6.011]]}}, "notes_on_the_results": {"known_limit": "A later test found that the cells of amorphous Zr₄₃Mg₄₀Ta₁₇ have partly unmixed. On average, Mg is 55% of the atoms in a cell's richer half and 25% in the other, where a random mix would give about 48% and 32%. The means over the cells may therefore depend on their size, and needn't be a uniform film's."}, "run_times": ["tight r²SCAN relaxation in our DFT code, 4 runs (97 to 103 atoms): 33 to 63 s each on 16 vCPUs (AMD EPYC, Intel Xeon).", "r²SCAN relaxations in our DFT code at a strain of each sign, 12 runs (97 to 103 atoms): 89 to 252 s each on 16 vCPUs (AMD EPYC, Intel Xeon)."]}